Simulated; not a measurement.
{"series": "Loss of SH from Sb(SH)Z2 as a radical, in the gas", "what_changes": "the ligand Z, which stays", "about": "These values are gathered from the members' own records, and the series may have further members that aren't given here. A pair of members is compared in the methods that have both. The methods disagree on it if two put it in opposite orders, each by more than any stated margin, and it's otherwise too close to tell if one is within that margin. Signs are counted likewise. A percentage is null where the mean size is within the margin. Agreement between methods doesn't show that they're right.", "quantities": [{"quantity": "the reaction's enthalpy at 298 K, in kJ/mol", "methods_and_checks": ["Single points, in Gaussian bases, on PBE0-D3(BJ) structures, with shared vibrational and spin–orbit terms. CCSD(T) is in a triple-zeta basis, with MP2's correction to quadruple zeta. A member may never have been made. The check that follows covers only the members that are marked as within it. On 36 measured main-group bond enthalpies (nearly all to H, halogens or alkyls, and none of them to Ga or In), ωB97M-V is off by a mean of 10 kJ/mol (3.1%), and passes the marks that were set beforehand."], "members": [{"member": "SbH2(SH) (Z = H)", "ωB97M-V": 247.3, "PBE0-D3(BJ)": 251.2, "r²SCAN-D4": 243.9, "ωB97M(2)": 250.6, "CCSD(T)": 243.4}, {"member": "SbMe2(SH) (Z = Me)", "ωB97M-V": 269.1, "PBE0-D3(BJ)": 271.3, "r²SCAN-D4": 265.3, "ωB97M(2)": 273.3, "CCSD(T)": 265.9}, {"member": "SbCl2(SH) (Z = Cl)", "ωB97M-V": 251.3, "PBE0-D3(BJ)": 255.1, "r²SCAN-D4": 250.9, "ωB97M(2)": 256.0, "CCSD(T)": 249.2}, {"member": "Sb(SH)3 (Z = SH, sulfanyl)", "ωB97M-V": 247.4, "PBE0-D3(BJ)": 251.0, "r²SCAN-D4": 245.1, "ωB97M(2)": 251.9, "CCSD(T)": 244.7}], "agreement": {"margin": 4.0, "all methods": {"on_each_member's_sign": {"agree": 4, "disagree": 0}, "on_each_pair's_order": {"agree": 3, "disagree": 0, "too_close_to_tell": 3}}, "PBE0-D3(BJ) against ωB97M-V": {"on_each_member's_sign": {"agree": 4, "disagree": 0}, "on_each_pair's_order": {"agree": 3, "disagree": 0, "too_close_to_tell": 3}, "mean_difference": 3.37, "mean_absolute_difference_as_percent_of_the_mean_size": 1.3, "mean_absolute_difference_in_changes_between_members_as_percent_of_their_mean_size": 7.6}, "r²SCAN-D4 against ωB97M-V": {"on_each_member's_sign": {"agree": 4, "disagree": 0}, "on_each_pair's_order": {"agree": 3, "disagree": 0, "too_close_to_tell": 3}, "mean_difference": -2.48, "mean_absolute_difference_as_percent_of_the_mean_size": 1.0, "mean_absolute_difference_in_changes_between_members_as_percent_of_their_mean_size": 16.3}, "ωB97M(2) against ωB97M-V": {"on_each_member's_sign": {"agree": 4, "disagree": 0}, "on_each_pair's_order": {"agree": 3, "disagree": 0, "too_close_to_tell": 3}, "mean_difference": 4.17, "mean_absolute_difference_as_percent_of_the_mean_size": 1.6, "mean_absolute_difference_in_changes_between_members_as_percent_of_their_mean_size": 6.5}, "CCSD(T) against ωB97M-V": {"on_each_member's_sign": {"agree": 4, "disagree": 0}, "on_each_pair's_order": {"agree": 3, "disagree": 0, "too_close_to_tell": 3}, "mean_difference": -2.98, "mean_absolute_difference_as_percent_of_the_mean_size": 1.2, "mean_absolute_difference_in_changes_between_members_as_percent_of_their_mean_size": 8.5}}}, {"quantity": "the length of the bond that breaks, in Å", "methods_and_checks": ["Relaxed in PBE0-D3(BJ), in the DFT code. On 33 measured gas-phase bond lengths, PBE0-D3(BJ) is off by a mean of 0.009 Å (0.5%), and passes the marks that were set beforehand."], "members": [{"member": "SbH2(SH) (Z = H)", "PBE0-D3(BJ)": 2.426}, {"member": "SbMe2(SH) (Z = Me)", "PBE0-D3(BJ)": 2.434}, {"member": "SbCl2(SH) (Z = Cl)", "PBE0-D3(BJ)": 2.407}, {"member": "Sb(SH)3 (Z = SH, sulfanyl)", "PBE0-D3(BJ)": 2.43}]}]}